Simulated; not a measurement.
{"formula": "Cs2NiWS4", "space_group": "Fddd", "property": "orbital make-up of the electronic states", "method": {"name": "r²SCAN+rVV10, with Löwdin's projections of the states", "program": "our DFT code", "known_error": "In our tests on 61 crystals, our DFT code and VASP agreed within 0.05 eV on a centre and 1 point on a share nine times in ten, but another choice of orbitals often changes a share by 10 to 60% of itself, and typically moves a centre by 0.1 eV, or by 0.3 for an early metal's d and 0.7 for a metal's p."}, "notes": ["Our DFT code projects the states on free atoms' orbitals, made orthogonal by Löwdin's method, and our own script averages over energy, so counts and shares are approximate.", "A shell's centre is the mean energy of the middle 80% of its filled states, over all its element's atoms, and its marks are the means around their 10% and 90% points. Its count includes its share of the bonds, so a formally empty shell has one too.", "Energies are from the valence-band top, and states are counted down to −12 eV, or −17 for Cs 5p, W 5d and S 3p. A shell may have gaps between its marks, so its centre is a mean and needn't be a level. Weight in a distant band can pull a mark far out, and the centre too.", "The shares of the highest filled and the lowest empty state are means over any states that are degenerate with them. Those within 0.3 eV can differ, since a flatter band nearby can outweigh that state.", "The rest of the states lies in shells that aren't named, such as most elements' outer s, or in no orbital, as between the atoms. Most metals' empty p shells aren't projected on, so their neighbours' counts and shares take in part of that weight.", "The empty d shell of Cs isn't projected on, so the other atoms' shares take in part of that weight.", "These states are calculated without spin–orbit coupling, which would split Cs 5p and W 5d."], "caution": "The crystal's structure or ground state is in some doubt; see the notes after the results.", "values": {"filled_shells": {"Cs 5p": {"electrons_per_atom": 6.0, "centre_eV": -8.93, "lower_mark_eV": -9.1, "upper_mark_eV": -8.5}, "Ni 3d": {"electrons_per_atom": 8.8, "centre_eV": -1.31, "lower_mark_eV": -3.7, "upper_mark_eV": -0.2}, "W 5d": {"electrons_per_atom": 4.8, "centre_eV": null, "lower_mark_eV": null, "upper_mark_eV": -1.0}, "S 3p": {"electrons_per_atom": 4.7, "centre_eV": -3.67, "lower_mark_eV": -5.2, "upper_mark_eV": -1.4}}, "shares_within_0.3_eV_of_the_valence_band_top_percent": {"Ni 3d": 56, "S 3p": 34, "W 5d": 5, "the rest": 4}, "shares_within_0.3_eV_of_the_conduction_band_bottom_percent": {"W 5d": 51, "S 3p": 30, "Ni 3d": 5, "the rest": 14}, "shares_of_the_highest_filled_state_percent": {"Ni 3d": 47, "S 3p": 46, "W 5d": 5, "the rest": 2}, "shares_of_the_lowest_empty_state_percent": {"W 5d": 51, "S 3p": 24, "Ni 3d": 8, "the rest": 17}}, "structure": {"origin_choice": 2, "cell": {"a": 5.351, "b": 14.077, "c": 24.135}, "sites": [["Cs", "16g", 0.125, 0.125, 0.3011], ["Ni", "8a", 0.125, 0.125, 0.125], ["W", "8b", 0.125, 0.125, 0.625], ["S", "32h", 0.1239, 0.2835, 0.8233]], "relaxed_in": "r²SCAN+rVV10", "starting_structure": "a calculated one from the Alexandria database"}, "ground_state": {"method": "r²SCAN+rVV10", "program": "our DFT code", "energy_above_hull_meV_per_atom": 0, "magnetic_order": "none"}, "notes_on_the_results": {"notes": ["Part of W 5d lies far down, among the s bands, which pull its lower mark down to −9.2 eV, and can pull its centre too, which comes out at −4.04 eV, so neither is given as a value.", "The highest energy at which Cs 5p holds most of the states is −8.70 eV, and the next band begins 2.65 eV above that.", "The remaining notes are on the crystal's structure and ground state.", "At its size, the gap in r²SCAN+rVV10 is typically 20 to 40% too narrow, by our tests, and can be under half the real one."]}, "run_times": {"this_property": ["Our DFT code, r²SCAN+rVV10 single point with density of states (16 atoms, 6×6×6 k-mesh, 12×12×12 k-mesh for the density of states): 2.1 min on 16 vCPUs (Intel Xeon)."]}}